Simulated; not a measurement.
{"formula": "SrAl2As2O7", "space_group": "R32", "property": "second-order optical susceptibility", "method": {"name": "r²SCAN perturbation theory to third order, for the electrons at low frequency with the ions held", "program": "The DFT code, with our own scripts for the figures over directions", "known_error": "In our tests on 17 crystals with gaps over 1.5 eV in r²SCAN, a main entry was typically 15% from the one measured with infrared light and at worst 3 times it, in NaNO₂, and small entries were far rougher."}, "notes": ["The response has local fields but no excitons, and keeps r²SCAN's own gap, which is about 4.8 eV on its k-mesh, though a mesh can miss the band edges.", "d is half of χ⁽²⁾, in Voigt's notation with x along a and z along c. Symmetry, and Kleinman's at low frequency, gives the entries that aren't listed, and all change sign in the inverted crystal.", "A powder's d is Kurtz and Perry's root mean square over orientations, which ignores phase matching. The largest d is a size, without its sign.", "Miller's ratio is the powder's d over the cube of the mean linear susceptibility.", "The remaining notes are on the crystal's structure and ground state.", "The gap in r²SCAN is typically 20 to 30% too narrow, by our tests."], "values": {"powder_d_pm_per_V": 1.1, "largest_d_with_pump_and_harmonic_polarised_alike_pm_per_V": 1.6, "light_polarised_for_that_d": "along a", "d_pm_per_V": {"d11": 1.6}, "refractive_indices_for_light_polarised": {"across c": 1.745, "along c": 1.651}, "miller_ratio_pm_per_V": 0.151}, "structure": {"cell": {"a": 5.2, "c": 23.623}, "sites": [["Sr", "3a", 0, 0, 0], ["Al", "6c", 0, 0, 0.4283], ["As", "6c", 0, 0, 0.2284], ["O", "3b", 0, 0, 0.5], ["O", "18f", 0.0123, 0.4052, 0.9334]], "relaxed_in": "r²SCAN", "starting_structure": "a calculated one from the Open Quantum Materials Database"}, "ground_state": {"method": "r²SCAN", "program": "dft", "energy_above_hull_meV_per_atom": 1, "magnetic_order": "none"}, "run_times": {"this_property": ["r²SCAN DFPT Raman tensors and χ⁽²⁾ with their ground state (12 atoms, 3×3×3 k-mesh, 4×4×4 k-mesh for the density and further k-points of its own for the field's response): 21 s on 16 vCPUs (AMD EPYC)."]}}